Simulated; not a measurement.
{"formula": "BiSb3Te6", "space_group": "R-3m", "property": "refractive index and optical absorption", "method": {"name": "r²SCAN+rVV10 by independent particles, moved to HSE06's gap, without excitons, local fields, phonons or spin–orbit coupling", "program": "dft", "known_error": "In our test on PbTe, whose gap spin–orbit coupling nearly closes, this method falsely made it a solar cell of 28% efficiency."}, "notes": ["Local fields would lower the index and the absorption most for light polarised perpendicular to its layers. In our tests on four layered semiconductors, that index less the one within the layers was 0.2 to 0.6 too high, so a large birefringence may be half the real one, and a small one many times too small or of the wrong sign. If p, d or f levels of Bi, Sb and Te form a band edge, spin–orbit coupling mixes them, which can brighten a weak or forbidden transition, though not one that parity forbids.", "The onsets share the error of HSE06's gap. In our tests on 56 compounds of Tl, Pb or Bi, HSE06 without spin–orbit coupling missed the measured gap by 0.5 eV on average, and was usually too wide.", "The remaining notes are on the crystal's structure and ground state.", "The ground state's band edges weren't searched for again with spin–orbit coupling, so its gap with that may be too wide. The ground state's two gaps alone don't show whether spin–orbit coupling has inverted the bands.", "Without spin–orbit coupling, the gap in r²SCAN+rVV10 of a compound of Pb, Bi or Po can be far wider than the real one, as it is in PbTe and Bi₂Te₃.", "With spin–orbit coupling a gap in r²SCAN+rVV10 is usually too narrow, unless the bands are inverted, so it needn't be nearer the real one than the gap without."], "caution": "Some of these results are doubtful; see the notes after them.", "values": {"refractive_index_at_long_wavelengths": 5.82, "electronic_permittivity": 33.9, "refractive_index_at_589_nm": 6.07, "refractive_index_at_589_nm_by_polarisation": {"across c": 5.36, "along c": 7.38}, "birefringence_at_long_wavelengths": 0.46, "birefringence_at_589_nm": 2.023, "abbe_number": null, "onset_of_direct_absorption_at_1_per_μm_eV": 0.72, "onset_above_band_gap_eV": 0.2, "onset_of_direct_absorption_at_10_per_μm_eV": 1.01, "direct_absorption_at_589_nm_per_μm": 110, "efficiency_of_an_ideal_solar_cell_0.5_μm_thick_by_direct_absorption_percent": 14.3}, "structure": {"cell": {"a": 8.628, "c": 31.106}, "sites": [["Bi", "6c", 0, 0, 0.3984], ["Sb", "18h", 0.1659, 0.8341, 0.9363], ["Te", "3a", 0, 0, 0], ["Te", "6c", 0, 0, 0.2162], ["Te", "9e", 0.5, 0, 0], ["Te", "18h", 0.1621, 0.8379, 0.1192]], "relaxed_in": "r²SCAN+rVV10", "starting_structure": "an ordered model of a disordered alloy, made by putting other elements into a structure from the Materials Project or the Crystallography Open Database and relaxing it with the learned potential PET-OMat"}, "ground_state": {"method": "r²SCAN+rVV10", "program": "dft", "energy_above_hull_meV_per_atom": 0, "magnetic_order": "none"}, "notes_on_the_results": {"notes": ["Spin–orbit coupling takes much of HSE06's gap, so this spectrum, which lacks it, may be far from the real one.", "Every transition is moved up by 0.15 eV, which makes the least direct gap 0.52 eV, as in HSE06. That is also its band gap.", "The transition across r²SCAN+rVV10's least direct gap, at Γ, is weak: its Kane energy 2|p|²/m is 0.60 eV, as a mean over polarisations (0.00 across c and 1.8 along c). The first transition at that point whose mean Kane energy is 1 eV or more lies 0.17 eV higher.", "The polarisations' onsets lie close together: their spread, from where one reaches 1 per μm to where all do, is 0.02 eV.", "Up to 8 eV, the mean ε₂, smoothed, has peaks of 61 at 2.1 eV and 6.0 at 7.3 eV.", "Light of 589 nm lies above the direct gap, so the index there is the real part of a complex one, which we haven't tested and which can change fast with the wavelength. The mean index doesn't rise from 656 nm to 486, where it is 6.56 and 3.72, so it has no Abbe number.", "Sunlight (AM1.5G) offers 66.1 mA/cm² above the band gap of 0.52 eV, of which a film 500 nm thick on a mirror, with no reflection at its front, absorbs 60.1. With only the radiative loss of a perfect absorber with that gap, a film's efficiency would be 14.3%.", "Spin–orbit coupling, which is left out, narrows the least direct gap by 0.42 eV, and may move the onsets by as much. A solar cell's efficiency could be far from this one.", "Spin–orbit coupling may invert these bands, which would make this spectrum's edge false."]}, "run_times": {"this_property": ["HSE06 single point with band energies (20 atoms, 25 k-points, bands at 6 k-points): 67 s on 32 vCPUs (Intel Xeon).", "r²SCAN+rVV10 single point with independent-particle optics, 2 runs (20 atoms, 4×4×4 k-mesh): 20 s (1 k-point for the optics, 27 empty bands) and 19 min (115 empty bands) on 16 vCPUs (AMD EPYC).", "Together these used 5.8 vCPU-hours."]}}